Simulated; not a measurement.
{"step": "Mo(N(CH3)2)4(NH2)* → Mo(N(CH3)2)4* + NH2*", "face": "β-Mo₂N(001)", "about": "Part of a network of reactions for the thermal atomic layer deposition of Mo2N on itself. The slab was cut from the crystal at rev-vdW-DF2's lattice (a = 4.244, c = 7.987 Å), and is 10.3 Å thick, with its lowest 67% of atoms held and Mo and N outermost. In rev-vdW-DF2 it had the lowest surface energy of 12 endings with the film's own formula, of 8 low-index faces that aren't polar, each in its smallest cell. In rev-vdW-DF2's tests of this slab with Cl, CO and an adatom, a finer k-mesh than the energies' moved an energy of adsorption by up to 0.03 eV (1.3%), a wider cell (where the site was the same) by 0.01 eV (0.4%), and more held layers by 0.01 eV (0.6%), where the percentages are of those energies' mean size. In rev-vdW-DF2 3.5% of the bulk crystal's phonon modes are imaginary, down to 125i cm⁻¹, so it may distort, though this slab didn't. By that functional's static energies this ending would take up more N wherever the film is stable, so a lone fragment here binds to a face that would probably be partly covered. Vibrations are taken on a rigid slab, so by the reduced mass the stretch of a bond to one of its N, other than H's, can be a quarter or more too low. The film is taken to be this form of the crystal, though it may grow in another, or be amorphous.", "method": "Plane-wave PAW DFT in our DFT code. rev-vdW-DF2 made the structures and vibrations, from starts that learned potentials proposed, and r²SCAN+rVV10, optB88-vdW and RPBE are single points on those structures. optB88-vdW is close kin to rev-vdW-DF2, so their agreement shows little, and RPBE has no dispersion, so it binds large fragments too weakly. A star marks what is adsorbed. Each fragment is alone in its cell on a clean face, where a film that grows is crowded and rough. Energies are electronic, with no zero-point energy unless they say so. The slab is Mo108N54, with its lowest 108 atoms held, in a cell of 1.62 nm² by 30 Å, with a dipole correction. Its k-mesh is 2×2 shifted for structures and 2×2 shifted for energies, which are extrapolated from a Gaussian smearing of 0.2 eV. Each energy had a search for lower electronic states. rev-vdW-DF2's also tested for a magnet, and the other methods have spin only where it found one. Wavenumbers are with the slab held still, so by the reduced mass the stretch of a bond to one of its atoms is too low, by up to about half where that atom is much the lighter. Reactants and products are each at their lowest found, and apart, from runs that aren't among those timed here. For a metal complex that any cycle doses, a whole silane, H2, O2, O3 and N2O, that is only among the forms in which it lands from the gas. Atoms count as bonded within 1.22 times the sum of their covalent radii plus 0.1 Å, and hollows of different stacking aren't told apart.", "search": "The learned potential PET-MAD began 18 scans and 40 guesses with the bonds half made, and refined the lowest, which it also tried at 24 other places. Another learned potential climbed from 32 copies of the lowest tops. DFT tried 3 of the lowest paths, and a lower one may exist. Moves between sites and conformers are taken to be faster than the step. One calculator jumped between all these structures, which is the likely cause of any warning on its trajectory's energy.", "known_errors": ["Against 15 barriers of small molecules on Ru, Rh, Ir and NiAl, derived from measurements (three are those of functionals that match molecular beams, one of them RPBE), the mean absolute error was 0.41 eV (46% of the mean size) in rev-vdW-DF2, 0.50 (55%) in r²SCAN+rVV10, 0.35 (39%) in optB88-vdW and 0.16 (18%) in RPBE. On average rev-vdW-DF2 put the 7 from the gas 0.56 eV (77%) too low, the 5 splittings on the surface 0.29 eV (31%) too low and the 3 recombinations 0.28 eV (22%) too high. In rev-vdW-DF2, 29 differences between them of over 0.2 eV (0.87 on average) were 58% off, and 86% had the right sign. So rev-vdW-DF2 missed our pass mark (0.2 eV and 25%, with differences under 50% off and 85% right in sign). RPBE met it. Trends between faces are barely tested. No measured case had a halogen, a precursor or a large ligand, or was on Mo or a silicide.", "In all 26 whole reactions that were checked against tabulated enthalpies (of metal halides, carbonyls and RuO₄), all four methods put the way from the gaseous precursor to the film too far uphill, by a mean 1.6 to 1.9 eV a molecule (47% to 57% of the mean size). Their spread doesn't show this error, and how it's shared among the steps is unknown.", "A random 162 steps were searched again on PET-MAD alone, about three times as hard and from another seed. In rev-vdW-DF2 its top was over 0.1 eV lower (about 14% of a typical barrier) in 24, and that much higher in 11. Only 10 of the lower ones were converged saddles that lead to the products, and those were at most 0.5 eV lower.", "As a test of the program alone, VASP made r²SCAN+rVV10 single points on the same structures for 1099 steps of smaller fragments without spin. Its barriers differed from our DFT code's by a mean 0.004 eV (0.6% of their mean size), and by at most 0.03."], "outcome": "The top is a saddle that was converged on DFT's forces, with a negative curvature along its mode. DFT relaxations from its two sides gave the structures before and after it. Those could stop at 0.05 eV/Å, so either may be a shelf and no true minimum.", "top_above_the_reactants_eV": {"rev-vdW-DF2": 0.93, "r²SCAN+rVV10": 1.01, "optB88-vdW": 0.92, "RPBE": 0.9, "range": "0.11 eV, 12% of their mean size (0.09 eV without RPBE)"}, "reaction_energy_eV": {"rev-vdW-DF2": 0.13, "r²SCAN+rVV10": 0.2, "optB88-vdW": 0.11, "RPBE": -0.05, "range": "0.25 eV, 204% of their mean size (0.09 eV without RPBE)", "signs": "differ, but only by RPBE's"}, "rates": {"about": "By transition-state theory, at kT/h over the highest in free energy of the top and the two sides, with no tunnelling, diffusion or count of equivalent paths. Where two fragments meet, a constant is per site, and is to be multiplied by both coverages. The adsorbate's atoms vibrate harmonically on a rigid slab, with imaginary modes and those under 50 cm⁻¹ raised to that, which understates the entropy of what is loosely bound.", "°C": [200, 300, 400], "forward": {"rev-vdW-DF2_zero_point_change_to_the_top_eV": -0.07, "rev-vdW-DF2_prefactor_over_the_top_at_300_°C_per_s": "1.7e+13", "log10_rate_constant_per_s": {"rev-vdW-DF2": [4.0, 5.6, 6.8], "r²SCAN+rVV10": [3.1, 5.0, 6.3], "optB88-vdW": [4.1, 5.7, 6.9], "RPBE": [4.3, 6.0, 7.1], "range": [1.2, 1.0, 0.8], "range_without_RPBE": [1.0, 0.7, 0.6]}}, "backward": {"rev-vdW-DF2_zero_point_change_to_the_top_eV": -0.04, "rev-vdW-DF2_prefactor_over_the_top_at_300_°C_per_s": "4.3e+12", "log10_rate_constant_per_s": {"rev-vdW-DF2": [4.4, 5.9, 6.9], "r²SCAN+rVV10": [4.4, 5.9, 6.9], "optB88-vdW": [4.4, 5.8, 6.9], "RPBE": [2.9, 4.6, 5.8], "range": [1.5, 1.3, 1.1], "range_without_RPBE": [0.0, 0.1, 0.0]}}}, "in_rev-vdW-DF2": {"apart": {"Mo(N(CH3)2)4(NH2)*": "Mo to 4 Mo; N to 1 Mo (×4)", "Mo(N(CH3)2)4*": "Mo to 4 Mo; N to 1 Mo (×3)", "NH2*": "N to 2 Mo"}, "along_the_path": {"before": {"eV_against_the_top_on_the_structures_mesh": -0.93, "parting_Mo1–N38_Å": 2.13, "bonded": "Mo to 4 Mo; N to 1 Mo (×4)"}, "top": {"eV_against_the_top_on_the_structures_mesh": 0.0, "parting_Mo1–N38_Å": 3.42, "bonded": "Mo to 4 Mo; N to 1 Mo (×4)"}, "after": {"eV_against_the_top_on_the_structures_mesh": -0.41, "parting_Mo1–N38_Å": 3.98, "bonded": "Mo to 4 Mo; N to 1 Mo (×3); N to 2 Mo"}}, "at_the_top": {"bonds_to_the_slab_Å": {"Mo1–Mo(s)": [2.67, 3.0, 3.04, 3.21], "N6–Mo(s)": [2.17], "N24–Mo(s)": [2.18], "N33–Mo(s)": [2.19], "N38–Mo(s)": [2.07]}, "own_bonds_Å": {"Mo1–N6": 2.23, "C2–N6": 1.47, "N6–C7": 1.47, "Mo1–N15": 2.02, "C11–N15": 1.44, "N15–C16": 1.45, "Mo1–N24": 2.39, "C20–N24": 1.46, "N24–C25": 1.47, "Mo1–N33": 2.19, "C29–N33": 1.48, "N33–C34": 1.47}, "bader_charge_e": -1.19, "bader_charges_e": {"Mo1": 1.29, "C2": 0.31, "N6": -1.05, "C7": 0.28, "C11": 0.36, "N15": -1.04, "C16": 0.32, "C20": 0.33, "N24": -1.06, "C25": 0.27, "C29": 0.3, "N33": -1.06, "C34": 0.3, "N38": -1.15}, "work_function_eV": {"clean": 4.16, "with_it": 3.35}, "d_band_centre_of_the_bonded_atoms_when_clean_eV": -0.31, "moment_of_the_cell_μB": 0.72, "largest_move_of_a_slab_atom_Å": 0.16, "wavenumbers_cm-1": "75i 60 67 73 100 110 118 125 127 148 158 171 184 191 196 206 217 220 240 242 258 268 276 285 286 295 302 309 328 341 344 374 383 411 446 466 471 493 502 510 519 530 532 547 620 882 888 897 925 974 981 987 1031 1036 1042 1050 1054 1067 1070 1079 1091 1098 1099 1107 1137 1156 1157 1174 1217 1339 1340 1354 1362 1365 1381 1382 1392 1394 1398 1405 1408 1412 1415 1422 1430 1431 1434 1438 1440 1446 1456 1490 1497 1512 2645 2662 2755 2804 2828 2829 2835 2839 2856 2867 2868 2874 2900 2913 2919 2924 2930 2933 2994 3014 3080 3095 3146 3223 3296 3384", "structure_Å": "Mo1 0.00 0.00 1.89; C2 -1.07 -2.87 2.55; H3 -1.33 -3.80 1.97; H4 -1.92 -2.20 2.54; H5 -0.89 -3.20 3.58; N6 0.12 -2.23 1.97; C7 1.22 -3.14 2.34; H8 2.16 -2.94 1.80; H9 0.90 -4.18 2.12; H10 1.47 -3.09 3.41; C11 0.14 -0.96 4.95; H12 0.45 -1.93 4.53; H13 -0.80 -1.12 5.52; H14 0.91 -0.65 5.69; N15 -0.02 0.03 3.91; C16 -0.25 1.33 4.53; H17 -1.19 1.34 5.13; H18 -0.31 2.13 3.77; H19 0.58 1.59 5.22; C20 -2.77 1.46 2.54; H21 -2.95 1.29 3.62; H22 -2.02 2.23 2.42; H23 -3.74 1.84 2.12; N24 -2.38 0.21 1.88; C25 -3.46 -0.70 2.28; H26 -3.44 -0.92 3.37; H27 -3.41 -1.71 1.80; H28 -4.45 -0.24 2.05; C29 3.12 -0.60 2.58; H30 4.13 -0.16 2.59; H31 3.18 -1.56 2.04; H32 2.82 -0.82 3.62; N33 2.17 0.34 1.96; C34 2.44 1.60 2.67; H35 3.46 1.98 2.42; H36 2.41 1.43 3.76; H37 1.71 2.37 2.40; N38 -0.21 3.41 1.67; H39 -1.10 3.70 2.07; H40 0.51 4.03 2.05; Mo(s) -2.06 0.33 -0.27; Mo(s) 2.14 0.38 -0.23; Mo(s) 0.06 -1.73 -0.14; Mo(s) 0.03 2.46 -0.16"}}, "notes": ["Whatever has over nine atoms other than H is in a wider cell than the rest. Each energy is taken against its own cell's clean slab."], "doubts": ["Some of these results are doubtful; see the notes after them."], "notes_on_the_results": {"doubts": ["Mo(N(CH3)2)4(NH2)* has a moment in r²SCAN+rVV10 that differs from rev-vdW-DF2's by over 2 μB, so that energy may include the slab's own magnetism.", "Mo(N(CH3)2)4* has a moment in r²SCAN+rVV10 that differs from rev-vdW-DF2's by over 2 μB, so that energy may include the slab's own magnetism.", "The top has a moment in r²SCAN+rVV10 that differs from rev-vdW-DF2's by over 2 μB, so that energy may include the slab's own magnetism."]}, "run_times": ["a search for a fragment's poses with the learned potential PET-MAD (202 atoms): 3,768 s on 16 vCPUs (AMD EPYC).", "a search for a step's saddles with the learned potential PET-MAD (202 atoms): 3,986 s on 16 vCPUs (Intel Xeon).", "a run of our DFT code that needed more memory (202 atoms): 8,784 s on 16 vCPUs (Intel Xeon).", "rev-vdW-DF2 search for a saddle and its ends in our DFT code, with the learned potential PET-MAD choosing the steps (202 atoms): 12,712 s on 32 vCPUs (Intel Xeon).", "rev-vdW-DF2 relaxation of a slab in our DFT code (162 atoms): 446 s on 16 vCPUs (Intel Xeon).", "rev-vdW-DF2 single point on a slab in our DFT code, with a search for lower electronic states, 3 runs (162 to 202 atoms): 199 to 2,061 s each on 16 vCPUs (AMD EPYC, Intel Xeon).", "r²SCAN+rVV10 single point on a slab in our DFT code, with a search for lower electronic states, 2 runs (162 to 202 atoms): 519 to 3,348 s each on 16 vCPUs (Intel Xeon).", "optB88-vdW single point on a slab in our DFT code, with a search for lower electronic states, 2 runs (162 to 202 atoms): 121 to 520 s each on 16 vCPUs (AMD EPYC, Intel Xeon).", "RPBE single point on a slab in our DFT code, with a search for lower electronic states, 2 runs (162 to 202 atoms): 101 to 790 s each on 16 vCPUs (AMD EPYC, Intel Xeon).", "searches for saddles and their ends with a learned potential, and not DFT (202 atoms): 35 s on one shared H100.", "rev-vdW-DF2 force constants of an adsorbate by finite differences in our DFT code, 7 runs (202 atoms): 3,390 to 13,657 s each on 16 vCPUs (AMD EPYC, Intel Xeon)."]}